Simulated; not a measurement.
{"formula": "Fe2Co8Rh", "space_group": "C2/m", "property": "magnetic ground state among collinear orders", "method": {"name": "r²SCAN", "program": "dft", "known_error": "On metals of V to Ni other than oxides and halides in our tests, it told rightly whether a magnet has a net moment or is an antiferromagnet in 82 of 96, made strong magnets' net moments 14% too large on average, and gave moments to 13 of 22 that have no magnetic order. Its competing phases and elements may have used any of our builds. Put on one zero, their energies agreed within 0.13 meV per atom in nine of ten, but about one magnetic run in fifty ended in another state."}, "notes": ["The moments are spins alone, and a site's is that within a sphere whose radius is about 0.4 of its atom's shortest bond.", "A label such as Co1 counts that element's sites, in the structure's order.", "Moments that are too large can reverse the polarisation's sign, as they do in iron.", "r²SCAN puts the magnetic metals Cr, Fe and Co too low in energy beside many of their compounds, so one that has been made can seem unstable, most of all where that element is among its competing phases.", "In our tests r²SCAN made most magnetic metals' net moments too large, a few by over half. A weak moment can be several times too large, and even a large one may not be real."], "caution": "Some of these results are doubtful; see the notes after them.", "values": {"magnetic_order": "ferromagnetic", "kind_of_order_is_decided_in_this_method": true, "net_moment_μB_per_formula_unit": 21.25, "magnetisation_T": 1.97, "site_moments_μB": {"Fe": 2.92, "Co1": 1.96, "Co2": 1.92, "Co3": 1.98, "Co4": 2.0, "Rh": 0.87}, "spin_polarisation_at_fermi_level_percent": -62, "list_of_orders": [{"order": "parallel spins", "energy_meV_per_magnetic_atom": 0}, {"order": "spins opposed in none of the Co1–Co4 pairs at 2.46 Å, none of the Co2–Fe pairs at 2.47 Å, none of the Co3–Fe pairs at 2.48 Å, none of the Co2–Co3 pairs at 2.49 Å and all of the Co4–Co4 pairs at 2.51 Å", "energy_meV_per_magnetic_atom": 78}, {"order": "spins opposed in none of the Co1–Co4 pairs at 2.46 Å, none of the Co2–Fe pairs at 2.47 Å, all of the Co3–Fe pairs at 2.48 Å, none of the Co2–Co3 pairs at 2.49 Å and none of the Co4–Co4 pairs at 2.51 Å", "energy_meV_per_magnetic_atom": 113}, {"order": "spins opposed in all of the Co1–Co4 pairs at 2.46 Å, none of the Co2–Fe pairs at 2.47 Å, none of the Co3–Fe pairs at 2.48 Å, none of the Co2–Co3 pairs at 2.49 Å and all of the Co4–Co4 pairs at 2.51 Å", "energy_meV_per_magnetic_atom": 141}, {"order": "Co opposed to Fe (spins opposed in none of the Co1–Co4 pairs at 2.46 Å, all of the Co2–Fe pairs at 2.47 Å, all of the Co3–Fe pairs at 2.48 Å, none of the Co2–Co3 pairs at 2.49 Å and none of the Co4–Co4 pairs at 2.51 Å)", "energy_meV_per_magnetic_atom": 206}]}, "structure": {"cell": {"a": 16.439, "b": 2.548, "c": 6.184, "beta": 104.42}, "sites": [["Fe", "4i", 0.2756, 0, 0.192], ["Co", "4i", 0.0896, 0, 0.7198], ["Co", "4i", 0.1808, 0, 0.4447], ["Co", "4i", 0.3606, 0, 0.9117], ["Co", "4i", 0.4526, 0, 0.6305], ["Rh", "2a", 0, 0, 0]], "relaxed_in": "r²SCAN", "starting_structure": "a calculated one from the Alexandria database"}, "ground_state": {"method": "r²SCAN", "program": "dft", "energy_above_hull_meV_per_atom": 99}, "notes_on_the_results": {"notes": ["By their coarse meshes of k-points, the list's energies can be several meV off.", "The polarisation is averaged over about 0.1 eV, and is negative since it favours the minority spin.", "This is the lowest state found from 47 collinear starts. The list's distances and energies, per Fe or Co atom, are from rougher runs with fewer k-points, on the structure relaxed from parallel spins. With the two compared states relaxed and with the full k-points, the best other state lies 67 meV per Fe or Co atom higher. The list leaves out further states, from +115 up.", "The ground state leaves out spin–orbit coupling, which is strong on Rh, and can change or remove the moments, and with them the order and any gap."]}}